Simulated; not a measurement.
{"formula": "Ce3Rh4Si4", "space_group": "Immm", "property": "plasma frequency and Fermi velocity", "method": {"name": "r²SCAN", "program": "The DFT code and BoltzTraP2 26.3.1", "known_error": "In our tests on 28 metals, its plasma frequencies missed the measured ones by 13% in the median and were mostly too high, most of all in the magnets Fe and FeSn, at 1.7 and 2.6 times the measured."}, "notes": ["BoltzTraP2 interpolated the bands from 1235 irreducible k-points. The sums over the Fermi surface are at 300 K, without spin–orbit coupling. The plasma frequency is Drude's, unscreened. All electrons are taken to have one mean free path λ, which isn't calculated. Correlations that make electrons heavier are left out.", "These are the figures of the magnetic order that is given, and can change much with that order.", "Where Ce's 4f states lie at the Fermi level, their correlation can make the real velocity and plasma frequency far lower.", "The remaining notes are on the crystal's structure and ground state.", "r²SCAN leaves the 4f electron of trivalent Ce at the Fermi level, which can make an insulator a metal. A partly filled 4f shell has several states in r²SCAN, and a calculation can end in one that is up to 0.1 eV per atom above the lowest.", "r²SCAN can give a metal moments that are too large, or that the real one lacks, and can choose the wrong order."], "caution": "The crystal's structure or ground state is in some doubt; see the notes after the results.", "values": {"plasma_frequency_eV": 2.29, "rms_fermi_velocity_1e5_m_per_s": 1.87, "resistivity_times_mean_free_path_1e-16_ohm_m2": 22.5, "lowest_plasma_frequency_eV": 1.62, "highest_plasma_frequency_eV": 2.81, "resistivity_times_mean_free_path_along_best_axis_1e-16_ohm_m2": 14.6, "resistivity_times_mean_free_path_along_worst_axis_1e-16_ohm_m2": 51.7, "spin_polarisation_of_current_percent": -47}, "structure": {"cell": {"a": 4.046, "b": 4.165, "c": 24.442}, "sites": [["Ce", "2a", 0, 0, 0], ["Ce", "4j", 0.5, 0, 0.3557], ["Rh", "4i", 0, 0, 0.2499], ["Rh", "4j", 0.5, 0, 0.0995], ["Si", "4i", 0, 0, 0.4516], ["Si", "4j", 0.5, 0, 0.1986]], "relaxed_in": "r²SCAN", "starting_structure": "a calculated one from the Materials Project"}, "ground_state": {"method": "r²SCAN", "program": "dft", "energy_above_hull_meV_per_atom": 3, "magnetic_order": "ferromagnetic", "kind_of_order_is_decided_in_this_method": false}, "notes_on_the_results": {"notes": ["The plasma frequency is 2.81 eV along a, 2.30 along b and 1.62 along c, with a root mean square of 2.29.", "The resistivity times λ is 14.6 × 10⁻¹⁶ Ω m² along a, 21.9 along b and 51.7 along c, with a harmonic mean of 22.5.", "The mean plasma frequency is 1.18 eV for the majority spin and 1.97 eV for the minority spin, which add in squares. In these sums the two spins have 0.83 and 0.25 states per eV and atom, with root-mean-square velocities of 1.09 and 3.36 × 10⁵ m/s. With one relaxation time, the current's spin polarisation is 47%, in favour of the minority spin.", "The remaining notes are on the crystal's structure and ground state.", "The magnetic order is undecided, since the lowest states are too close to rank with confidence."]}, "run_times": {"this_property": ["r²SCAN single point with band energies, 9 runs (11 atoms, 480 k-points, spin-polarised): from 5.6 min (bands at 320 k-points) to 7.2 min (bands at 412 k-points) on 16 vCPUs (AMD EPYC), summing to 58 min.", "BoltzTraP2, band interpolation and Boltzmann transport, 4 runs (11 atoms, 19 bands): from 4 s (86 irreducible k-points) to 12 s (1,235 irreducible k-points) on 4 vCPUs (AMD EPYC), summing to 28 s.", "Together these used 16 vCPU-hours."]}}